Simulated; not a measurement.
{"formula": "Ta5Ga2Ge", "space_group": "I4/mcm", "property": "optical response and colour of a metal", "method": {"name": "r²SCAN", "program": "dft", "known_error": "In our tests on 21 metals, its reflectance near 633 nm missed the measured one by 4 percentage points in the median, but by 19 to 28 in copper, TiN and AuAl₂, and in an earlier test by 38 in VN."}, "notes": ["The spectrum is that of independent particles, without local fields or spin–orbit coupling. The free electrons' damping isn't calculated, but taken as 0.1 eV. The transitions between bands are smeared by 0.1 eV, and their lifetimes, which would smooth peaks and dips, are left out.", "A reflectance is a flat surface's at normal incidence, and the colour is that of its mirror reflection in daylight. They and ε are means over polarisations. The film is free-standing and has that mean ε, and the sunlight is AM1.5G. The sphere is far smaller than the wavelength, and a value for a range is a mean over photon energy.", "The lowest plasmon is taken as the first energy at which ε₁ rises through zero with an ε₂ under 2, or under 5 if that zero is sharp. The strongest peak of energy loss can lie far higher. Over 8 eV ε₁ often grazes zero, so the plasmon can be many eV wide, and another zero could have counted. Its energy hasn't been tested against measurement."], "values": {"unscreened_plasma_energy_of_free_electrons_eV": 3.29, "least_unscreened_plasma_energy_over_polarisations_eV": 3.24, "polarisation_of_plasmon_and_onset": "none, as they are those of the mean ε", "lowest_plasmon_eV": 20.27, "interband_onset_eV": null, "reflectance_percent": {"450 nm": 45, "550 nm": 48, "633 nm": 50, "650 nm": 51}, "permittivity_at_633_nm": {"ε1": 3.3, "ε2": 19}, "interband_ε2": {"0.5 eV": 51, "0.75 eV": 31, "1 eV": 28, "1.25 eV": 33, "1.5 eV": 28, "2 eV": 19, "3 eV": 15, "5 eV": 13}, "colour_CIELAB": {"L*": 75, "a*": 0, "b*": 3, "C*": 3}, "sunlight_absorbed_by_an_opaque_piece_percent": 46, "daylight_through_a_10_nm_film_percent": 25, "width_of_hyperbolic_range_eV": 0.0, "absorption_of_a_small_sphere_in_water_um2_per_um3": {"400 to 700 nm": 13, "700 to 1350 nm": 4.7}, "mean_interband_ε2_from_800_to_2500_nm": 32}, "structure": {"cell": {"a": 6.651, "c": 11.972}, "sites": [["Ta", "4c", 0, 0, 0], ["Ta", "16l", 0.1637, 0.6637, 0.1535], ["Ga", "8h", 0.3675, 0.8675, 0], ["Ge", "4a", 0, 0, 0.25]], "relaxed_in": "r²SCAN", "starting_structure": "a guess, made by putting other elements into another crystal's structure, and relaxing or resizing it with learned potentials"}, "ground_state": {"method": "r²SCAN", "program": "dft", "energy_above_hull_meV_per_atom": 0, "magnetic_order": "none"}, "notes_on_the_results": {"notes": ["The free electrons' plasma energy is 3.29 eV (3.2 across c and 3.4 along c). The mean ε₁ first rises through zero at 0.76 eV, but with an ε₂ of 33 that is too damped to count as a plasmon. The lowest zero that is sharp, or has little loss, is the plasmon at 20.27 eV.", "The mean ε₂ of the transitions between bands is already over 1 at 0.3 eV, the lowest energy that is looked at, so no onset is given. A clear window, in which it stays under 1 just above the plasmon, is looked for only where the plasmon lies under 5 eV.", "At 633 nm, depending on the polarisation, it reflects 49% across c and 52% along c, a contrast of 3 points.", "The absorption of a small sphere of it in water has no strong, clear peak between 0.5 and 5 eV, but rises to 40 μm² per μm³ by 5 eV. The sphere's plasmon needs ε₁ near −3.5 and a small ε₂.", "From 5.99 eV to 7.44 eV, ε₁ is negative for one polarisation and positive for another, and that is the widest of several such stretches. But to count as hyperbolic it has to be larger in size than ε₂ in both, and no such range is 0.05 eV wide. Within that stretch it comes nearest at 7.24 eV, where ε is 0.86 + 8.8i across c and −1.6 + 7.6i along c."]}, "run_times": {"this_property": ["r²SCAN single point with independent-particle optics (16 atoms, 245 k-points, 235 bands, k·p interpolation between the k-points): 2.9 min on 4 vCPUs (AMD EPYC)."]}}